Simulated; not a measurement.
{"formula": "Cs3AlBi2", "space_group": "Ibam", "property": "Bader charges", "method": {"name": "r²SCAN+rVV10, with Bader's analysis of the density", "program": "our DFT code", "known_error": "In our tests on over 100 crystals, our DFT code's and VASP's mean charges of an element differed by 0.01 e in the median, and by about 0.3 e at most, in perchlorates, where our DFT code's match a calculation with all the electrons."}, "notes": ["A Bader charge is not an oxidation state: in a salt it's usually smaller, and in an alloy it also counts how the atoms share the space.", "Our own script averages the atoms' charges, and gives any maximum of the density on a bond between two like atoms of a non-metal or metalloid to those atoms.", "The values leave out spin–orbit coupling.", "The remaining notes are on the crystal's structure and ground state.", "The ground state's two gaps alone don't show whether spin–orbit coupling has inverted the bands.", "Without spin–orbit coupling, the gap in r²SCAN+rVV10 of a compound of Pb, Bi or Po can be far wider than the real one, as it is in PbTe and Bi₂Te₃.", "With spin–orbit coupling a gap in r²SCAN+rVV10 is usually too narrow, unless the bands are inverted, so it needn't be nearer the real one than the gap without."], "values": {"mean_charges_e": {"Cs": 0.67, "Al": 1.21, "Bi": -1.6}, "mean_basin_volumes_Å3": {"Cs": 43.7, "Al": 15.3, "Bi": 61.0}}, "structure": {"cell": {"a": 9.033, "b": 16.257, "c": 7.524}, "sites": [["Cs", "4a", 0, 0, 0.25], ["Cs", "8j", 0.2197, 0.3293, 0], ["Al", "4b", 0.5, 0, 0.25], ["Bi", "8j", 0.1706, 0.5911, 0]], "relaxed_in": "r²SCAN+rVV10", "starting_structure": "a guess, made by putting other elements into a structure that a learned potential had relaxed, and scaling its cell"}, "ground_state": {"method": "r²SCAN+rVV10", "program": "our DFT code", "energy_above_hull_meV_per_atom": 16, "magnetic_order": "none"}, "notes_on_the_results": {"notes": ["The basins leave out 3% of the cell, where the density is under 0.001 electrons per bohr³."]}, "run_times": {"this_property": ["Our DFT code, r²SCAN+rVV10 single point with Bader charges (12 atoms, 75 k-points): 78 s on 4 vCPUs (Intel Xeon)."]}}